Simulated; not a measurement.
{"formula": "CaLa3Zn2", "space_group": "Pmc2_1", "property": "electric field gradients and quadrupole couplings", "method": {"name": "r²SCAN", "program": "dft", "known_error": "In our tests on 74 crystals, 83 quadrupole couplings of various elements lay typically 10% from the measured ones, and within 25% four times in five, though small ones can be far off."}, "notes": ["The gradients are for atoms at rest. Vzz is the tensor's principal value of largest size. A coupling is the size of eQVzz/h, for the isotope's tabulated quadrupole moment Q (Stone, IAEA, INDC(NDS)-0833, 2021). A site's number counts its element's sites in the structure's order."], "caution": "Some of these results are doubtful; see the notes after them.", "values": {"sites": {"Ca": {"Vzz_1e21_V_per_m2": -0.21, "asymmetry": 0.54, "isotope": "43Ca", "quadrupole_coupling_size_MHz": 0.205, "highest_NQR_line_MHz": 0.043}, "La1": {"Vzz_1e21_V_per_m2": -5.28, "asymmetry": 0.7, "Vzz_axis": "at 69° to its shortest bond (to Zn)", "isotope": "139La", "quadrupole_coupling_size_MHz": 26.3, "highest_NQR_line_MHz": 5.35}, "La2": {"Vzz_1e21_V_per_m2": 6.79, "asymmetry": 0.81, "Vzz_axis": "at 61° to its shortest bond (to Zn)", "isotope": "139La", "quadrupole_coupling_size_MHz": 33.8, "highest_NQR_line_MHz": 6.74}, "La3": {"Vzz_1e21_V_per_m2": -2.69, "asymmetry": 0.67, "Vzz_axis": "along a", "isotope": "139La", "quadrupole_coupling_size_MHz": 13.4, "highest_NQR_line_MHz": 2.74}, "Zn1": {"Vzz_1e21_V_per_m2": 0.91, "asymmetry": 0.09, "isotope": "67Zn", "quadrupole_coupling_size_MHz": 2.68, "highest_NQR_line_MHz": 0.803}, "Zn2": {"Vzz_1e21_V_per_m2": 2.74, "asymmetry": 0.76, "isotope": "67Zn", "quadrupole_coupling_size_MHz": 8.08, "highest_NQR_line_MHz": 2.22}}}, "structure": {"cell": {"a": 5.276, "b": 9.557, "c": 7.086}, "sites": [["Ca", "2a", 0, 0.057, 0], ["La", "2a", 0, 0.3324, 0.342], ["La", "2b", 0.5, 0.1645, 0.6866], ["La", "2b", 0.5, 0.4352, 0.0153], ["Zn", "2a", 0, 0.345, 0.7753], ["Zn", "2b", 0.5, 0.1515, 0.2464]], "relaxed_in": "r²SCAN", "starting_structure": "a calculated one from the Alexandria database"}, "ground_state": {"method": "r²SCAN", "program": "dft", "energy_above_hull_meV_per_atom": 13, "magnetic_order": "none"}, "notes_on_the_results": {"notes": ["At Ca, Zn1 and Zn2, a coarser mesh of k-points may change the gradient by up to a quarter, or by 0.04 × 10²¹ V/m² where it is small.", "Where the asymmetry is near 1, Vzz's sign and axis say little."]}, "run_times": {"this_property": ["r²SCAN single point with electric field gradients, 2 runs (12 atoms): 19 s (240 k-points) and 39 s (540 k-points) on 16 vCPUs (AMD EPYC)."]}}